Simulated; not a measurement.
{"title": "On fluorinated α-Al₂O₃(0001), with 10.2 F per nm², one Al atom takes 1 OH in exchange for the surface's halide", "sort": "ligand exchange", "process": "A model of a step in thermal atomic layer etching. Materials and reagents are varied systematically, so this pair needn't be a known or workable etch.", "surface": "fluorinated α-Al₂O₃(0001), with 10.2 F per nm². The reacting atom is one of the top Al atoms, chosen for its bonds to F. As prepared it has 2 O and 2 F as neighbours, of which 1 F is terminal. But the starting surface here is a rebuilt form that a search found, 0.97 eV below the prepared one in r²SCAN+rVV10, in which the Al atom has moved 5.5 Å and has 3 F and 3 O as neighbours.", "notation": "Each energy is that of its equation's right side less the left, so it's negative where energy is released. What isn't in square brackets is a gas.", "series": [{"series": "On fluorides and fluorinated surfaces, a metal atom takes 1 OH in exchange for the surface's halide", "what_changes": "the surface", "here": "fluorinated α-Al₂O₃(0001), with 10.2 F per nm²"}, {"series": "On fluorinated α-Al₂O₃(0001), with 10.2 F per nm², one Al atom takes 1 of an anionic ligand in exchange for the surface's halide", "what_changes": "the ligand", "here": "OH"}, {"series": "On fluorinated α-Al₂O₃(0001), with 10.2 F per nm², one Al atom takes one OH after another", "what_changes": "their number", "here": 1}], "method": {"slab": "The slab was cut from the bulk crystal, with 4 Al–O₃–Al layers, of which the lowest is held. Some of the top layer's O were each exchanged for two F, at places that were sought with the learned potential PET-MAD and ranked in r²SCAN+rVV10. Its back has the same ending, which is held too. For this record DFT relaxed all but the 42 held atoms of the slab's 154 (Al₅₆O₇₀F₂₈), in a periodic cell of 12.58 by 12.58 Å at 120° (1.37 nm²) that is 30 Å high.", "dft": "Plane-wave PAW DFT in our DFT code, with a cutoff of 570 eV (around which the plane waves fade out), the Γ point alone, Gaussian smearing of 0.02 eV and a dipole correction. Each gas is one molecule in a box, at the same cutoff. Structures were converged on r²SCAN+rVV10's own forces, to 0.03 eV/Å unless a doubt says otherwise, by our optimiser, in which a learned potential only chooses the next point. Each energy is then a single point with a search for lower electronic states, magnetic ones included. The values in HSE06-D3(BJ), rev-vdW-DF2, RPBE and ωB97M-V are such single points on r²SCAN+rVV10's structures, and not those methods' own minima or saddles. RPBE has no dispersion term, so can put a state that dispersion binds, as it does a large adsorbed molecule, far too high.", "search": "Each changed surface was searched with the potential PET-MAD-S 1.6, learned from r²SCAN without spin, with D3(BJ) added, in 432 to 672 relaxations from random starts, short hot dynamics, ligands placed anew and hops of anions. Only forms in which every ligand is whole and bonded to the reacting atom, and no other metal atom has moved by over 1.6 Å, were counted. Those counts include a deeper search, from new starts and with more moves of anions, for the starting surface, the surface with 1 OH on its Al atom and 1 F fewer and the surface without its Al atom and 3 F. The prepared surface stays the start unless DFT puts another form over 0.1 eV lower. A further search began from a form of the state before that DFT had relaxed. The vacancy was also searched without the limit on moves, which found nothing over 0.1 eV below the given form. More starts were then made from these states' forms and their relatives' (with other ligands, or more or fewer, on this slab or a like one), and most were first relaxed and ranked with a second learned potential. Such a start led DFT to the given form of [the starting surface], [the surface with 1 OH on its Al atom and 1 F fewer] and [the surface without its Al atom and 3 F]. This record's counts and times leave out that ranking, and the starts that weren't kept. Molecules' shapes and spins were searched with the learned potential OrbMol-v2. DFT relaxed the lowest one or few of each, and its own lowest is given. A lower form may exist."}, "known_errors": ["This sort missed our check against the temperatures at which chlorosilanes and TiCl₄ begin to etch fluoride powders, which tests only an order. Over 17 cases, the energy of an atom's whole removal from one flat face in r²SCAN+rVV10 put 28 of 38 like pairs (74%) in the measured order, where the mark was 75% and chance gives 50%. Those cases rest on seven slabs, and no other ligand or sort of surface was tested.", "A search with twice the effort and another seed led DFT to a form of one of the changed surfaces over 0.1 eV lower in 11 of 46 repeated cases (by up to 1.33 eV). Those repeats were made without any deeper search. On halides, slabs with 1.5 to 2.1 times the atoms changed 12 cases' energies by 0.076 eV on average (2.1% of their mean size), and by at most 0.22. VASP, on the same structures and where it found the same total moments, changed 26 cases' energies by 0.035 eV on average (1.3% of their mean size), and by at most 0.18. A finer k-mesh changed 24 cases' energies by 0.007 eV on average (0.2% of their mean size), and by at most 0.08.", "With two or more ligands on the atom, one search alone can miss a far lower form. ", "Molecules and crystals passed our check of the changes between like cases, against measured or tabulated enthalpies, which include the vibrations that these energies lack. r²SCAN+rVV10's mean errors, with their shares of the enthalpies' mean size, were 0.17 eV (5%) for 19 sublimations of halides, 0.10 eV (9%) for 13 gaseous dimers and adducts, 0.31 eV (33%) for 9 gas reactions that each exchange two to four F for Cl (half of it from InF₃ alone) and 0.33 eV (35%) for 4 reactions that form gaseous acetylacetonates. In the first two groups its values mostly lie above the enthalpies. On r²SCAN+rVV10's structures the four shares were 4, 8, 50 and 52% in HSE06-D3(BJ); 11, 10, 39 and 46% in rev-vdW-DF2; 43, 42, 41 and 53% in RPBE; 4, 5, 35 and 24% in ωB97M-V.", "Energies are electronic ones, extrapolated to no smearing, with no zero-point, thermal or entropy terms and no spin–orbit coupling. They hold for this slab and coverage, and the slab's size wasn't varied for this case.", "These are differences between minima. No barrier was calculated, nor any decomposition of the ligands, and each gas is the one written molecule, though some would condense or form larger ones."], "values": [{"quantity": "energy to take up the last ligand from its acid", "definition": "[the starting surface] + H₂O → [the surface with 1 OH on its Al atom and 1 F fewer] + HF", "eV": {"r²SCAN+rVV10": -0.14, "HSE06-D3(BJ)": -0.2, "rev-vdW-DF2": -0.15, "RPBE": -0.05, "ωB97M-V": -0.17}, "agreement": "The 4 methods with dispersion agree on the sign, and span 0.06 eV, or 43% of r²SCAN+rVV10's value. RPBE, without dispersion, has the same sign as r²SCAN+rVV10."}, {"quantity": "energy for the atom to leave with its ligands", "definition": "[the surface with 1 OH on its Al atom and 1 F fewer] → [the surface without its Al atom and 3 F] + AlF₂(OH)", "eV": {"r²SCAN+rVV10": 5.05, "HSE06-D3(BJ)": 4.92, "rev-vdW-DF2": 4.47, "RPBE": 3.37, "ωB97M-V": 4.91}, "agreement": "The 4 methods with dispersion agree on the sign, and span 0.58 eV, or 11% of r²SCAN+rVV10's value. RPBE, without dispersion, has the same sign as r²SCAN+rVV10."}, {"quantity": "energy for the atom to leave as its plain halide", "definition": "[the starting surface] → [the surface without its Al atom and 3 F] + AlF₃", "eV": {"r²SCAN+rVV10": 4.46, "HSE06-D3(BJ)": 4.29, "rev-vdW-DF2": 3.89, "RPBE": 2.86, "ωB97M-V": 4.3}, "agreement": "The 4 methods with dispersion agree on the sign, and span 0.57 eV, or 13% of r²SCAN+rVV10's value. RPBE, without dispersion, has the same sign as r²SCAN+rVV10."}, {"quantity": "energy of the whole removal from this site", "definition": "[the starting surface] + H₂O → [the surface without its Al atom and 3 F] + AlF₂(OH) + HF", "eV": {"r²SCAN+rVV10": 4.91, "HSE06-D3(BJ)": 4.72, "rev-vdW-DF2": 4.33, "RPBE": 3.32, "ωB97M-V": 4.74}, "agreement": "The 4 methods with dispersion agree on the sign, and span 0.58 eV, or 12% of r²SCAN+rVV10's value. RPBE, without dispersion, has the same sign as r²SCAN+rVV10."}], "states": {"about": "All of these are r²SCAN+rVV10's, unless a key names another method. An atom's number is its place in the cell, and a bonded neighbour is any atom within about 1.3 times the sum of the covalent radii. A slab's gap and edges are those of the whole thin slab at its k-points, surface states and underside included, so they aren't the material's own. Where a molecule has no bound empty level, its LUMO is a state of its box. The dipole is the whole cell's, and is positive where its positive end is on top. Numbers differ from state to state. Positions are those of the reacting atom, its ligands and their bonded neighbours, or of the atoms around a vacancy, with the vacuum along +z.", "each": [{"state": "the starting surface", "formula": "Al₅₆O₇₀F₂₈", "other_starts_relaxed_by_dft_lie_higher_by_eV": [0.2, 0.27, 0.4, 0.97], "bonded_neighbours_Å": {"Al144": "F136 1.73, F149 1.85, F150 1.91, O127 1.89, O125 1.92, O121 1.93"}, "bonds_that_tie_it_to_the_surface_Å": {"Al144": [1.73, 1.85, 1.89, 1.91, 1.92, 1.93]}, "bader_charges_e": {"Al144": 2.62}, "gap_eV": {"r²SCAN+rVV10": 5.84, "HSE06-D3(BJ)": 6.89}, "band_edges_from_the_vacuum_eV": {"r²SCAN+rVV10": {"highest_filled": -8.89, "lowest_empty": -3.05}, "HSE06-D3(BJ)": {"highest_filled": -9.8, "lowest_empty": -2.9}}, "dipole_e_Å": 0.89, "positions_Å": "O121 10.51 3.51 14.92; O125 9.64 1.13 14.73; O127 12.09 1.51 14.76; F136 9.49 2.67 16.96; Al144 10.77 1.96 16.04; F149 10.54 0.27 16.77; F150 12.40 2.51 16.88"}, {"state": "the surface with 1 OH on its Al atom and 1 F fewer", "formula": "Al₅₆HO₇₁F₂₇", "other_starts_relaxed_by_dft_lie_higher_by_eV": [0.16, 0.3, 0.3, 0.38, 1.2, 1.55, 1.55], "bonded_neighbours_Å": {"Al144": "F136 1.73, F149 1.87, O127 1.89, O154 1.90, O125 1.93, O121 1.95"}, "bonds_that_tie_it_to_the_surface_Å": {"Al144": [1.73, 1.87, 1.89, 1.93, 1.95]}, "ligands'_bonds_to_metal_atoms_Å": ["OH: O154–Al144 1.90, O154–Al145 1.80"], "rise_from_its_starting_place_Å": 0.02, "bader_charges_e": {"Al144": 2.62, "O154": -1.49, "sum over the ligands": -0.84}, "gap_eV": {"r²SCAN+rVV10": 5.82, "HSE06-D3(BJ)": 6.83}, "band_edges_from_the_vacuum_eV": {"r²SCAN+rVV10": {"highest_filled": -8.45, "lowest_empty": -2.63}, "HSE06-D3(BJ)": {"highest_filled": -9.35, "lowest_empty": -2.53}}, "dipole_e_Å": 1.25, "positions_Å": "O121 10.51 3.51 14.92; O125 9.64 1.13 14.73; O127 12.09 1.51 14.76; F136 9.48 2.66 16.96; Al144 10.78 1.95 16.06; Al145 13.45 2.42 15.45; F149 10.51 0.25 16.78; O154 12.40 2.47 16.92; H155 12.49 2.91 17.77"}, {"state": "H₂O", "formula": "H₂O", "bonded_neighbours_Å": {"H1": "O2 0.96"}, "bader_charges_e": {"H1": 0.57, "O2": -1.14}}, {"state": "HF", "formula": "HF", "bonded_neighbours_Å": {"H1": "F2 0.92"}, "bader_charges_e": {"H1": 0.72, "F2": -0.72}}, {"state": "the surface without its Al atom and 3 F", "formula": "Al₅₅O₇₀F₂₅", "other_starts_relaxed_by_dft_lie_higher_by_eV": [0.55, 0.56, 0.66, 0.76, 0.76, 0.93], "bonded_neighbours_Å": {"O125": "Al143 1.69, Al119 1.81, Al106 1.92", "O127": "Al144 1.74, Al113 1.78, Al106 1.87", "O121": "Al141 1.74, Al117 1.78, Al106 1.86", "Al141": "F147 1.64, F134 1.88, O133 1.74, O121 1.74", "Al143": "O125 1.69, O120 1.70, O129 1.71", "F148": "Al144 1.64", "Al119": "O133 1.77, O125 1.81, O88 1.90, O101 1.94, O98 2.00, F136 1.81", "F136": "Al119 1.81, Al110 1.83"}, "gap_eV": {"r²SCAN+rVV10": 5.66, "HSE06-D3(BJ)": 6.65}, "dipole_e_Å": 0.97, "positions_Å": "Al119 8.04 1.61 13.92; O121 10.47 3.60 14.77; O125 9.54 1.13 14.81; O127 12.18 1.55 14.78; F136 6.96 0.37 14.67; Al141 8.96 3.99 15.53; Al143 9.84 -0.53 15.00; F148 13.44 2.67 17.14"}, {"state": "AlF₂(OH)", "formula": "AlHOF₂", "bonded_neighbours_Å": {"Al1": "F3 1.63, F2 1.64, O4 1.67"}, "bader_charges_e": {"Al1": 2.58, "F2": -0.88, "F3": -0.87, "O4": -1.44}, "homo_lumo_gap_eV": {"r²SCAN+rVV10": 7.0, "HSE06-D3(BJ)": 7.87}, "positions_Å": "Al1 8.03 7.74 8.10; F2 8.65 7.95 6.60; F3 7.01 6.49 8.36; O4 8.40 8.75 9.39; H5 8.98 9.51 9.33"}, {"state": "AlF₃", "formula": "AlF₃", "bonded_neighbours_Å": {"Al1": "F4 1.63, F3 1.63, F2 1.63"}, "bader_charges_e": {"Al1": 2.6, "F4": -0.87}}]}, "run_times": ["r²SCAN+rVV10 relaxation in our DFT code, with the learned potential PET-MAD choosing the steps, 28 runs (150 to 155 atoms): 70 to 645 s each on 16 vCPUs (AMD EPYC, AMD EPYC 9755, Intel Xeon, Intel Xeon 6975P-C).", "r²SCAN+rVV10 single point in our DFT code, with a search for lower electronic states, 27 runs (150 to 155 atoms): 54 to 229 s each on 16 vCPUs (AMD EPYC, AMD EPYC 9755, Intel Xeon, Intel Xeon 6975P-C).", "search for low forms with the learned potential PET-MAD and D3(BJ), 9 runs (150 to 155 atoms): 892 to 7,473 s each on 16 vCPUs (AMD EPYC, Intel Xeon).", "search for low forms with the learned potential PET-MAD and D3(BJ), 2 runs (154 atoms): 2,964 to 3,187 s each on 32 vCPUs (AMD EPYC, Intel Xeon).", "rev-vdW-DF2 single point in our DFT code, with a search for lower electronic states, 4 runs (150 to 155 atoms): 95 to 110 s each on 16 vCPUs (AMD EPYC 9755).", "RPBE single point in our DFT code, with a search for lower electronic states, 4 runs (150 to 155 atoms): 62 to 79 s each on 16 vCPUs (AMD EPYC 9755).", "HSE06-D3(BJ) single point in our DFT code, with a search for lower electronic states, 4 runs (150 to 155 atoms): 13 to 21 s each on one H100.", "ωB97M-V single point in our DFT code, with a search for lower electronic states, 4 runs (150 to 155 atoms): 32 to 44 s each on one H100.", "search for a molecule's low forms with the learned potential OrbMol-v2, 4 runs (2 to 5 atoms): 8 to 21 s each on 8 vCPUs (AMD EPYC).", "r²SCAN+rVV10 relaxation of a molecule in our DFT code, with the learned potential OrbMol-v2 choosing the steps, 4 runs (2 to 5 atoms): 12 to 25 s each on 16 vCPUs (AMD EPYC).", "r²SCAN+rVV10 single point of a molecule in our DFT code, with a search for lower electronic states, 4 runs (2 to 5 atoms): 29 to 91 s each on 8 vCPUs (AMD EPYC, Intel Xeon).", "rev-vdW-DF2 single point of a molecule in our DFT code, with a search for lower electronic states, 4 runs (2 to 5 atoms): 18 to 52 s each on 8 vCPUs (AMD EPYC, Intel Xeon).", "RPBE single point of a molecule in our DFT code, with a search for lower electronic states, 4 runs (2 to 5 atoms): 9 to 27 s each on 8 vCPUs (AMD EPYC, Intel Xeon).", "HSE06-D3(BJ) single point of a molecule in our DFT code, with a search for lower electronic states, 4 runs (2 to 5 atoms): 19 to 58 s each on 8 vCPUs (AMD EPYC, Intel Xeon).", "ωB97M-V single point of a molecule in our DFT code, with a search for lower electronic states, 4 runs (2 to 5 atoms): 63 to 192 s each on 8 vCPUs (AMD EPYC, Intel Xeon)."]}